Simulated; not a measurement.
{"formula": "Pb5Bi2Te8", "space_group": "P-3m1", "property": "electric field gradients and quadrupole couplings", "method": {"name": "r²SCAN+rVV10", "program": "dft", "known_error": "In our tests on 74 crystals, 83 quadrupole couplings of various elements lay typically 10% from the measured ones, and within 25% four times in five, though small ones can be far off."}, "notes": ["The gradients are for atoms at rest. Vzz is the tensor's principal value of largest size. A coupling is the size of eQVzz/h, for the isotope's tabulated quadrupole moment Q (Stone, IAEA, INDC(NDS)-0833, 2021, and for Bi arXiv:2503.19488). A site's number counts its element's sites in the structure's order. The gradients are calculated with harder PAW data than usual, which can change the gradients at elements other than Bi by about a tenth.", "Spin–orbit coupling is left out, which can move the gradients at and beside Pb, Bi and Te. In our tests it moved some heavy elements' by next to nothing, and Bi's in Bi₂Se₃ by over half.", "The remaining notes are on the crystal's structure and ground state.", "Without spin–orbit coupling, the gap in r²SCAN+rVV10 of a compound of Pb, Bi or Po can be far wider than the real one, as it is in PbTe and Bi₂Te₃.", "With spin–orbit coupling a gap in r²SCAN+rVV10 is usually too narrow, so it needn't be nearer the real one than the gap without."], "values": {"sites": {"Pb1": {"Vzz_1e21_V_per_m2": -0.23, "asymmetry": 0.0}, "Pb2": {"Vzz_1e21_V_per_m2": -0.29, "asymmetry": 0.0}, "Pb3": {"Vzz_1e21_V_per_m2": -0.38, "asymmetry": 0.0}, "Bi": {"Vzz_1e21_V_per_m2": -0.35, "asymmetry": 0.0, "Vzz_axis": "along c", "isotope": "209Bi", "quadrupole_coupling_size_MHz": 3.58, "highest_NQR_line_MHz": 0.596}, "Te1": {"Vzz_1e21_V_per_m2": 2.98, "asymmetry": 0.0}, "Te2": {"Vzz_1e21_V_per_m2": 4.51, "asymmetry": 0.0}, "Te3": {"Vzz_1e21_V_per_m2": -9.61, "asymmetry": 0.0}, "Te4": {"Vzz_1e21_V_per_m2": 2.68, "asymmetry": 0.0}}}, "structure": {"cell": {"a": 4.52, "c": 29.172}, "sites": [["Pb", "1a", 0, 0, 0], ["Pb", "2d", "1/3", "2/3", 0.1306], ["Pb", "2d", "1/3", "2/3", 0.7383], ["Bi", "2c", 0, 0, 0.3951], ["Te", "2c", 0, 0, 0.1959], ["Te", "2d", "1/3", "2/3", 0.3268], ["Te", "2d", "1/3", "2/3", 0.5488], ["Te", "2d", "1/3", "2/3", 0.9347]], "relaxed_in": "r²SCAN+rVV10", "starting_structure": "a calculated one, made by putting other elements into a structure from the Materials Project or the Crystallography Open Database and relaxing it with the learned potential PET-OMat"}, "ground_state": {"method": "r²SCAN+rVV10", "program": "dft", "energy_above_hull_meV_per_atom": 4, "magnetic_order": "none"}, "notes_on_the_results": {"notes": ["By Löwdin's projections, Bi's p orbital along the axis of Vzz holds 0.86 electrons, and the two across it 0.87 each on average. These counts move charge from anions to cations, so they compare only between sites with like neighbours, and to about 0.03 electron. In our tests an imbalance of under 0.2 electron followed the gradient poorly."]}, "run_times": {"this_property": ["r²SCAN+rVV10 single point with electric field gradients (15 atoms, 144 k-points, 800 eV cutoff): 24 s on 16 vCPUs (AMD EPYC).", "r²SCAN+rVV10 single point (15 atoms, 144 k-points): 22 s on 16 vCPUs (Intel Xeon).", "Together these used 12 vCPU-minutes."]}}